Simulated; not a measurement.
{"formula": "YSc", "space_group": "P-3m1", "property": "magnetic ground state among collinear orders", "method": {"name": "r²SCAN", "program": "dft", "known_error": "On metals with no moment on V to Ni or in an f shell in our tests, it told rightly whether a magnet has a net moment or is an antiferromagnet in 4 of 7, gave moments to 7 of 18 that have no magnetic order, and made weak magnets' moments several times too large. Its competing phases and elements may have used any of our builds. Put on one zero, their energies agreed within 0.13 meV per atom in nine of ten, but about one magnetic run in fifty ended in another state."}, "notes": ["The moments are spins alone, and a site's is that within a sphere whose radius is about 0.4 of its atom's shortest bond.", "The polarisation is averaged over about 0.1 eV.", "r²SCAN can give a metal moments that are too large, or that the real one lacks, and can choose the wrong order."], "caution": "Some of these results are doubtful; see the notes after them.", "values": {"magnetic_order": "ferromagnetic", "kind_of_order_is_decided_in_this_method": false, "net_moment_μB_per_formula_unit": 1.34, "magnetisation_T": 0.27, "site_moments_μB": {"Y": 0.36, "Sc": 0.44}, "spin_polarisation_at_fermi_level_percent": 1, "list_of_orders": [{"order": "parallel spins", "energy_meV_per_magnetic_atom": 0}, {"order": "spins opposed in all of the Sc–Y pairs at 3.44 Å, none of the Y–Y pairs at 3.62 Å and all of the Sc–Y pairs at 5.37 Å (0.3 μB on only half of the Sc)", "energy_meV_per_magnetic_atom": 3.3}, {"order": "spins opposed in all of the Sc–Sc pairs at 3.27 Å, none of the Sc–Y pairs at 3.44 Å, none of the Y–Y pairs at 3.62 Å and all of the Sc–Y pairs at 5.37 Å (0.3 μB on Sc)", "energy_meV_per_magnetic_atom": 3.8}]}, "structure": {"cell": {"a": 3.477, "c": 11.187}, "sites": [["Y", "2d", "1/3", "2/3", 0.1349], ["Sc", "2d", "1/3", "2/3", 0.6152]], "relaxed_in": "r²SCAN", "starting_structure": "a calculated one from the Alexandria database"}, "ground_state": {"method": "r²SCAN", "program": "dft", "energy_above_hull_meV_per_atom": 56}, "notes_on_the_results": {"notes": ["By their coarse meshes of k-points, the list's energies can be several meV off.", "Another structure of this formula, one from Alexandria in space group Pmma, lies 25 meV per atom below the crystal.", "The magnetic order is undecided, since the lowest states are too close to rank with confidence. One of them has a net moment of 0.4 μB per formula unit, and the values are for another.", "This is the lowest state found from 19 collinear starts. The list's distances and energies, per Y or Sc atom, are from rougher runs with fewer k-points, on the structure relaxed from parallel spins. With the two compared states relaxed and with the full k-points, the best other state lies 1.1 meV per Y or Sc atom higher. The list leaves out further states, from +4.6 up."]}}